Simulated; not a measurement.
{"formula": "SrPt2Au4", "space_group": "I4/mmm", "property": "Bader charges", "method": {"name": "r²SCAN, with Bader's analysis of the density", "program": "our DFT code", "known_error": "In our tests on over 100 crystals, our DFT code's and VASP's mean charges of an element differed by 0.01 e in the median, and by about 0.3 e at most, in perchlorates, where our DFT code's match a calculation with all the electrons."}, "notes": ["A Bader charge is not an oxidation state: in a salt it's usually smaller, and in an alloy it also counts how the atoms share the space.", "Our own script averages the atoms' charges, and gives any maximum of the density on a bond between two like atoms of a non-metal or metalloid to those atoms.", "Electrons between the atoms, as in an electride, count as an atom's unless the density has a maximum there.", "The values leave out spin–orbit coupling."], "values": {"mean_charges_e": {"Sr": 1.47, "Pt": -0.23, "Au": -0.25}, "mean_basin_volumes_Å3": {"Sr": 16.4, "Pt": 18.7, "Au": 20.0}}, "structure": {"cell": {"a": 6.989, "c": 5.476}, "sites": [["Sr", "2a", 0, 0, 0], ["Pt", "4d", 0, 0.5, 0.25], ["Au", "8h", 0.3014, 0.3014, 0]], "relaxed_in": "r²SCAN", "starting_structure": "a calculated one from the Alexandria database"}, "ground_state": {"method": "r²SCAN", "program": "our DFT code", "energy_above_hull_meV_per_atom": 57, "magnetic_order": "none"}, "run_times": {"this_property": ["Our DFT code, r²SCAN single point with Bader charges (7 atoms, 9×9×9 k-mesh): 21 s on 4 vCPUs (AMD EPYC)."]}}